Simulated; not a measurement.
{"material": "amorphous Mg₀.₉La₀.₁O₁.₀₅ on Ge", "family": "amorphous insulators on silicon, germanium and other cubic channels", "design": {"channel": "Ge", "host": "Mg", "guest": "La", "share": 0.1, "nitrogen": 0}, "what": "one periodic stack of amorphous Mg₀.₉La₀.₁O₁.₀₅ and Ge(001), with two interfaces", "formula": "La8Mg67Ge88O95", "method": "A stack is periodic, with two abrupt interfaces on Ge(001), and has no native oxide, interlayer, hydrogen or fixed charge. The insulator has just enough extra anions to take the electrons of the faces' cut bonds. The insulator was melted and quenched between the faces by the learned potential PET-MAD, with every mass set to 25 u, under restraints that keep the channel whole, its back bonds free of anions, the anions apart and the film unpolarised. Then r²SCAN relaxed it for up to about eight steps at one k-point, with the channel's inner planes held, and lined up the two sides by the potentials at their atoms. The insulator's edges are medians over 6 cells of the glass alone, which PET-MAD quenched and r²SCAN relaxed. They are from PBE0 with 1/ε∞ of exact exchange, in one snapshot of PET-MAD's zero-point and 300 K vibrations. The channel's edges are HSE06's at r²SCAN's lattice, with the valence edge raised as spin–orbit coupling raises r²SCAN's. The code is our DFT code, but for the channel's lattice and spin–orbit shift and the glass's ε∞, which are VASP's.", "check_against_measurements": {"summary": "This method failed its check, against internal photoemission from one group on 12 channels and photoemission from seven groups on silicon. Between channels, a change in the insulator's conduction edge over the channel's valence edge was 0.68 eV off (root mean square), where 0.5 was allowed and predicting no change gives 0.70. A change of insulator was 0.69 eV off for electrons, against 0.64, and 0.87 for holes, against 0.92. Without silica, both were about twice as far off as predicting no change. Against internal photoemission, the conduction edges of insulators other than silica lay 0.5 eV too low on silicon, on average, and 0.5 eV too high on germanium. Barriers for holes were 0.7 eV too high on average, and Al₂O₃'s and HfO₂'s on silicon 0.9 to 2.3 eV too high. Nine of the alloy channels weren't compared, SiGe among them. The channel's gap, which the barrier for electrons subtracts, is unchecked, as are the density, the permittivity and the bonds.", "properties": {}}, "caveats": ["The potential feels no long-range field, and it sets where the ions near the interface end up, and so the interface's dipole. Melting eight pairs again in r²SCAN moved their mean barriers by up to 0.7 eV, and the standard errors leave that out.", "A stack has a gap if r²SCAN gives it over 0.3 eV at its one k-point. The others are averaged in, and the mean is unsound if they are the majority.", "By our own rule, a cell is partly crystallised if its cations' strongest Bragg peak is over half a perfect crystal's. Glassy ones have 0.15 to 0.4 of it, and some lie between.", "The hybrid's gaps of these glasses can miss those of real films by about 2 eV either way. Silica's is 9.9 eV against a measured 8.9 (Afanas'ev and Stesmans, 2000)."], "this_stack": {"electron_barrier_ev": 2.186, "hole_barrier_ev": 2.816, "r2scan_gap_at_one_k_point_ev": 0.813}, "mean_of_all_stacks": {"electron_barrier_ev": 2.518, "hole_barrier_ev": 2.481, "percent_with_a_gap": 90.0}, "partly_crystallised": false, "strongest_bragg_peak_of_the_cations": 0.181, "mean_atom_of_the_channel_faces": {"bonds_to_insulator_anions": 2.125, "bonds_to_insulator_cations": 0.25, "bonds_along_the_face": 0.0, "share_with_under_four_bonds": 0.0}, "largest_force_left_ev_angstrom": 0.102, "quench_ps": 14.4, "structure_from_learned_potential": {"lattice_angstrom": [[11.361, 0.0, 0.0], [0.0, 11.361, 0.0], [0.0, 0.0, 32.428]], "sites_fractional": [["Ge", 0.9996, 0.0132, 0.454], ["Ge", 0.2771, 0.2578, 0.4391], ["Ge", 0.0201, 0.5307, 0.4359], ["Ge", 0.2349, 0.7363, 0.4437], ["Ge", 0.5141, 0.0204, 0.4334], ["Ge", 0.7337, 0.2337, 0.4321], ["Ge", 0.488, 0.4711, 0.4401], ["Ge", 0.7916, 0.7918, 0.4353], ["Ge", 0.1271, 0.3729, 0.398], ["Ge", 0.3769, 0.1279, 0.39], ["Ge", 0.1207, 0.8834, 0.4002], ["Ge", 0.3764, 0.6241, 0.3997], ["Ge", 0.6248, 0.3775, 0.3918], ["Ge", 0.8845, 0.1167, 0.3954], ["Ge", 0.6299, 0.8756, 0.3942], ["Ge", 0.8884, 0.642, 0.3911], ["Ge", 0.0009, 0.2504, 0.3524], ["Ge", 0.2472, 0.9965, 0.3518], ["Ge", 0.0118, 0.763, 0.349], ["Ge", 0.2517, 0.5007, 0.3531], ["Ge", 0.5026, 0.2536, 0.3482], ["Ge", 0.7527, 0.0026, 0.3502], ["Ge", 0.4999, 0.7469, 0.353], ["Ge", 0.7552, 0.5067, 0.3516], ["Ge", 0.125, 0.125, 0.3065], ["Ge", 0.375, 0.375, 0.3065], ["Ge", 0.125, 0.625, 0.3065], ["Ge", 0.375, 0.875, 0.3065], ["Ge", 0.625, 0.125, 0.3065], ["Ge", 0.875, 0.375, 0.3065], ["Ge", 0.625, 0.625, 0.3065], ["Ge", 0.875, 0.875, 0.3065], ["Ge", 0.0, 0.0, 0.2628], ["Ge", 0.25, 0.25, 0.2628], ["Ge", 0.0, 0.5, 0.2628], ["Ge", 0.25, 0.75, 0.2628], ["Ge", 0.5, 0.0, 0.2628], ["Ge", 0.75, 0.25, 0.2628], ["Ge", 0.5, 0.5, 0.2628], ["Ge", 0.75, 0.75, 0.2628], ["Ge", 0.125, 0.375, 0.219], ["Ge", 0.375, 0.125, 0.219], ["Ge", 0.125, 0.875, 0.219], ["Ge", 0.375, 0.625, 0.219], ["Ge", 0.625, 0.375, 0.219], ["Ge", 0.875, 0.125, 0.219], ["Ge", 0.625, 0.875, 0.219], ["Ge", 0.875, 0.625, 0.219], ["Ge", 0.0, 0.25, 0.1752], ["Ge", 0.25, 0.0, 0.1752], ["Ge", 0.0, 0.75, 0.1752], ["Ge", 0.25, 0.5, 0.1752], ["Ge", 0.5, 0.25, 0.1752], ["Ge", 0.75, 0.0, 0.1752], ["Ge", 0.5, 0.75, 0.1752], ["Ge", 0.75, 0.5, 0.1752], ["Ge", 0.125, 0.125, 0.1314], ["Ge", 0.375, 0.375, 0.1314], ["Ge", 0.125, 0.625, 0.1314], ["Ge", 0.375, 0.875, 0.1314], ["Ge", 0.625, 0.125, 0.1314], ["Ge", 0.875, 0.375, 0.1314], ["Ge", 0.625, 0.625, 0.1314], ["Ge", 0.875, 0.875, 0.1314], ["Ge", 0.9981, 0.002, 0.0891], ["Ge", 0.2496, 0.2535, 0.0859], ["Ge", 0.0108, 0.4923, 0.0865], ["Ge", 0.2565, 0.7468, 0.0853], ["Ge", 0.5029, 0.0002, 0.086], ["Ge", 0.7524, 0.2493, 0.0854], ["Ge", 0.4981, 0.5035, 0.0865], ["Ge", 0.7534, 0.7526, 0.0888], ["Ge", 0.1459, 0.3889, 0.0371], ["Ge", 0.3805, 0.1309, 0.0431], ["Ge", 0.1297, 0.8843, 0.0474], ["Ge", 0.3829, 0.6266, 0.0371], ["Ge", 0.6263, 0.3799, 0.0435], ["Ge", 0.8894, 0.1307, 0.042], ["Ge", 0.6373, 0.881, 0.0435], ["Ge", 0.8933, 0.6346, 0.0491], ["Ge", 0.0397, 0.2302, 0.9976], ["Ge", 0.2402, 0.016, 0.0029], ["Ge", 0.0017, 0.7717, 0.0018], ["Ge", 0.281, 0.5061, 0.9788], ["Ge", 0.4831, 0.2755, 0.9987], ["Ge", 0.7806, 0.9886, 0.9996], ["Ge", 0.5469, 0.7368, 0.9975], ["Ge", 0.7568, 0.5232, 0.0091], ["O", 0.9288, 0.4669, 0.7939], ["O", 0.1492, 0.6048, 0.459], ["O", 0.0642, 0.6602, 0.5456], ["Mg", 0.5391, 0.8501, 0.675], ["O", 0.5617, 0.2588, 0.5379], ["O", 0.0287, 0.0218, 0.7978], ["O", 0.1614, 0.4746, 0.7992], ["O", 0.0458, 0.3518, 0.7265], ["Mg", 0.2807, 0.543, 0.8922], ["La", 0.6039, 0.8002, 0.7782], ["O", 0.984, 0.1552, 0.4804], ["Mg", 0.4666, 0.8801, 0.5401], ["Mg", 0.3629, 0.7919, 0.9357], ["O", 0.2117, 0.6097, 0.7143], ["O", 0.9373, 0.7075, 0.8099], ["O", 0.7582, 0.5269, 0.5404], ["O", 0.1471, 0.6384, 0.8707], ["Mg", 0.7629, 0.5974, 0.5983], ["O", 0.4919, 0.5334, 0.6028], ["Mg", 0.8003, 0.6728, 0.678], ["Mg", 0.6236, 0.1003, 0.8375], ["Mg", 0.2235, 0.0911, 0.586], ["Mg", 0.2701, 0.9844, 0.4972], ["O", 0.9335, 0.575, 0.6168], ["O", 0.571, 0.1907, 0.7231], ["Mg", 0.3963, 0.5903, 0.5546], ["O", 0.8566, 0.2343, 0.7854], ["Mg", 0.389, 0.5777, 0.7168], ["O", 0.8813, 0.8683, 0.9878], ["O", 0.4951, 0.4456, 0.6927], ["Mg", 0.9248, 0.1402, 0.8972], ["O", 0.6621, 0.7179, 0.6342], ["Mg", 0.4969, 0.7231, 0.6056], ["O", 0.5178, 0.7163, 0.5434], ["O", 0.4322, 0.6911, 0.6695], ["Mg", 0.0854, 0.5156, 0.7454], ["O", 0.5289, 0.8037, 0.9485], ["O", 0.2998, 0.8658, 0.8849], ["O", 0.4437, 0.9995, 0.4824], ["Mg", 0.0305, 0.5632, 0.8319], ["Mg", 0.0494, 0.6045, 0.9182], ["O", 0.2294, 0.1856, 0.8352], ["Mg", 0.567, 0.5714, 0.6563], ["Mg", 0.6624, 0.1355, 0.6707], ["O", 0.05, 0.8439, 0.733], ["O", 0.3455, 0.2089, 0.5769], ["Mg", 0.6819, 0.2249, 0.5895], ["Mg", 0.0628, 0.9222, 0.6478], ["Mg", 0.2671, 0.7418, 0.8446], ["O", 0.9867, 0.258, 0.9472], ["O", 0.6835, 0.6246, 0.8132], ["Mg", 0.5153, 0.0535, 0.7568], ["O", 0.3051, 0.9519, 0.5555], ["Mg", 0.7498, 0.6166, 0.9281], ["O", 0.9133, 0.8151, 0.6565], ["Mg", 0.0391, 0.8401, 0.7939], ["O", 0.3985, 0.348, 0.4585], ["O", 0.2695, 0.919, 0.9625], ["O", 0.4752, 0.9025, 0.7296], ["Mg", 0.5484, 0.6514, 0.8563], ["O", 0.6324, 0.546, 0.8928], ["O", 0.5492, 0.8208, 0.8503], ["Mg", 0.0471, 0.7155, 0.6936], ["O", 0.1593, 0.1347, 0.9773], ["O", 0.7921, 0.2777, 0.6993], ["O", 0.0542, 0.3899, 0.5421], ["Mg", 0.8978, 0.4576, 0.6625], ["O", 0.0033, 0.2859, 0.8676], ["O", 0.5672, 0.0316, 0.8893], ["Mg", 0.9381, 0.2183, 0.5972], ["O", 0.3422, 0.6163, 0.9433], ["O", 0.7305, 0.5069, 0.658], ["O", 0.805, 0.1334, 0.6279], ["O", 0.167, 0.4705, 0.9382], ["Mg", 0.8717, 0.3712, 0.7462], ["O", 0.2797, 0.7949, 0.4911], ["Mg", 0.3266, 0.4815, 0.8134], ["La", 0.2751, 0.8321, 0.7315], ["O", 0.4855, 0.8986, 0.6159], ["Mg", 0.818, 0.6732, 0.852], ["Mg", 0.8207, 0.9005, 0.7065], ["O", 0.0139, 0.9938, 0.9056], ["O", 0.0438, 0.7558, 0.9483], ["O", 0.7738, 0.2982, 0.48], ["Mg", 0.5637, 0.1036, 0.513], ["Mg", 0.1425, 0.3574, 0.6758], ["Mg", 0.9785, 0.7362, 0.5964], ["Mg", 0.2988, 0.8724, 0.6169], ["O", 0.7633, 0.0149, 0.9458], ["O", 0.8677, 0.914, 0.4625], ["O", 0.0803, 0.8812, 0.588], ["Mg", 0.5715, 0.5068, 0.7776], ["O", 0.941, 0.5217, 0.4819], ["Mg", 0.2631, 0.6426, 0.6458], ["O", 0.4329, 0.0667, 0.8111], ["Mg", 0.4418, 0.0749, 0.6122], ["Mg", 0.2313, 0.1131, 0.687], ["O", 0.6271, 0.123, 0.4545], ["O", 0.9094, 0.5418, 0.8855], ["Mg", 0.3786, 0.3041, 0.5253], ["Mg", 0.0421, 0.0176, 0.7351], ["O", 0.9989, 0.3319, 0.6383], ["La", 0.3904, 0.3611, 0.6233], ["Mg", 0.6731, 0.142, 0.9183], ["La", 0.7835, 0.3505, 0.8393], ["O", 0.0705, 0.1408, 0.5681], ["Mg", 0.6385, 0.6359, 0.5138], ["O", 0.7924, 0.1162, 0.8591], ["O", 0.2166, 0.8455, 0.8005], ["La", 0.7388, 0.9218, 0.6078], ["O", 0.3089, 0.7132, 0.5889], ["Mg", 0.8611, 0.066, 0.8058], ["O", 0.3055, 0.461, 0.5345], ["O", 0.1819, 0.7959, 0.6603], ["O", 0.5639, 0.5025, 0.486], ["Mg", 0.7708, 0.8864, 0.5186], ["Mg", 0.19, 0.7867, 0.5484], ["O", 0.4261, 0.3786, 0.7802], ["La", 0.5341, 0.3819, 0.9055], ["Mg", 0.4051, 0.2442, 0.8249], ["Mg", 0.2232, 0.0293, 0.8033], ["O", 0.717, 0.4567, 0.7526], ["O", 0.2891, 0.0341, 0.6382], ["O", 0.0959, 0.9574, 0.494], ["O", 0.621, 0.9652, 0.5416], ["O", 0.0627, 0.0769, 0.6752], ["O", 0.6581, 0.6287, 0.983], ["O", 0.7798, 0.7729, 0.9009], ["Mg", 0.1517, 0.9028, 0.9169], ["La", 0.1821, 0.2638, 0.9024], ["Mg", 0.1017, 0.2345, 0.5194], ["O", 0.5562, 0.1944, 0.6284], ["Mg", 0.8957, 0.6541, 0.5208], ["O", 0.8407, 0.5034, 0.9641], ["O", 0.2092, 0.4756, 0.6339], ["Mg", 0.8423, 0.1644, 0.5147], ["O", 0.5759, 0.2734, 0.8448], ["Mg", 0.8928, 0.3893, 0.9241], ["Mg", 0.1474, 0.5252, 0.5192], ["O", 0.4724, 0.6426, 0.7628], ["O", 0.9394, 0.5796, 0.7096], ["Mg", 0.66, 0.3846, 0.5175], ["O", 0.8282, 0.7654, 0.5635], ["O", 0.6779, 0.9593, 0.6748], ["O", 0.3839, 0.3793, 0.9702], ["O", 0.2513, 0.1945, 0.4892], ["Mg", 0.9157, 0.1692, 0.6793], ["Mg", 0.8903, 0.4096, 0.5246], ["O", 0.3341, 0.3797, 0.8716], ["O", 0.8177, 0.2831, 0.5581], ["O", 0.3833, 0.61, 0.8484], ["O", 0.2953, 0.2748, 0.6861], ["O", 0.6795, 0.0318, 0.7843], ["La", 0.0756, 0.2789, 0.7972], ["Mg", 0.0639, 0.4613, 0.5995], ["Mg", 0.0153, 0.9893, 0.5481], ["Mg", 0.6644, 0.3919, 0.7003], ["Mg", 0.6337, 0.8757, 0.9034], ["Mg", 0.4371, 0.9541, 0.8602], ["O", 0.2251, 0.0405, 0.7416], ["O", 0.7565, 0.7504, 0.7307], ["O", 0.5515, 0.2199, 0.9548], ["O", 0.8496, 0.018, 0.5446], ["Mg", 0.741, 0.1612, 0.7466], ["O", 0.8704, 0.0544, 0.7258], ["Mg", 0.8929, 0.8856, 0.9254], ["O", 0.7509, 0.3037, 0.9084], ["Mg", 0.4323, 0.3056, 0.7244], ["Mg", 0.8295, 0.609, 0.7671], ["O", 0.7533, 0.7326, 0.4843]]}, "structure_after_r2scan": {"lattice_angstrom": [[11.361, 0.0, 0.0], [0.0, 11.361, 0.0], [0.0, 0.0, 32.428]], "sites_fractional": [["Ge", 0.9911, 0.0026, 0.4533], ["Ge", 0.2681, 0.2564, 0.4379], ["Ge", 0.0105, 0.5242, 0.4345], ["Ge", 0.2267, 0.7258, 0.443], ["Ge", 0.5063, 0.0193, 0.4309], ["Ge", 0.7256, 0.2298, 0.4318], ["Ge", 0.4795, 0.4669, 0.4393], ["Ge", 0.7815, 0.7833, 0.4349], ["Ge", 0.1196, 0.3699, 0.397], ["Ge", 0.3698, 0.1278, 0.3887], ["Ge", 0.1176, 0.8785, 0.4007], ["Ge", 0.3713, 0.6206, 0.3996], ["Ge", 0.619, 0.3753, 0.392], ["Ge", 0.8788, 0.1143, 0.3963], ["Ge", 0.6239, 0.873, 0.3938], ["Ge", 0.8825, 0.6386, 0.3906], ["Ge", 0.9959, 0.2457, 0.3515], ["Ge", 0.2435, 0.9923, 0.3509], ["Ge", 0.0085, 0.7602, 0.3488], ["Ge", 0.2481, 0.4977, 0.3525], ["Ge", 0.4996, 0.2516, 0.3476], ["Ge", 0.75, 0.0002, 0.3501], ["Ge", 0.4965, 0.7435, 0.3522], ["Ge", 0.7509, 0.5028, 0.3509], ["Ge", 0.125, 0.125, 0.3065], ["Ge", 0.375, 0.375, 0.3065], ["Ge", 0.125, 0.625, 0.3065], ["Ge", 0.375, 0.875, 0.3065], ["Ge", 0.625, 0.125, 0.3065], ["Ge", 0.875, 0.375, 0.3065], ["Ge", 0.625, 0.625, 0.3065], ["Ge", 0.875, 0.875, 0.3065], ["Ge", 0.0, 0.0, 0.2628], ["Ge", 0.25, 0.25, 0.2628], ["Ge", 0.0, 0.5, 0.2628], ["Ge", 0.25, 0.75, 0.2628], ["Ge", 0.5, 0.0, 0.2628], ["Ge", 0.75, 0.25, 0.2628], ["Ge", 0.5, 0.5, 0.2628], ["Ge", 0.75, 0.75, 0.2628], ["Ge", 0.125, 0.375, 0.219], ["Ge", 0.375, 0.125, 0.219], ["Ge", 0.125, 0.875, 0.219], ["Ge", 0.375, 0.625, 0.219], ["Ge", 0.625, 0.375, 0.219], ["Ge", 0.875, 0.125, 0.219], ["Ge", 0.625, 0.875, 0.219], ["Ge", 0.875, 0.625, 0.219], ["Ge", 0.0, 0.25, 0.1752], ["Ge", 0.25, 0.0, 0.1752], ["Ge", 0.0, 0.75, 0.1752], ["Ge", 0.25, 0.5, 0.1752], ["Ge", 0.5, 0.25, 0.1752], ["Ge", 0.75, 0.0, 0.1752], ["Ge", 0.5, 0.75, 0.1752], ["Ge", 0.75, 0.5, 0.1752], ["Ge", 0.125, 0.125, 0.1314], ["Ge", 0.375, 0.375, 0.1314], ["Ge", 0.125, 0.625, 0.1314], ["Ge", 0.375, 0.875, 0.1314], ["Ge", 0.625, 0.125, 0.1314], ["Ge", 0.875, 0.375, 0.1314], ["Ge", 0.625, 0.625, 0.1314], ["Ge", 0.875, 0.875, 0.1314], ["Ge", 0.9962, 0.0013, 0.0893], ["Ge", 0.2479, 0.2532, 0.0858], ["Ge", 0.0091, 0.4931, 0.0869], ["Ge", 0.2559, 0.746, 0.086], ["Ge", 0.5012, 0.0002, 0.0867], ["Ge", 0.7501, 0.2495, 0.0861], ["Ge", 0.4969, 0.5032, 0.0867], ["Ge", 0.7519, 0.7531, 0.089], ["Ge", 0.1357, 0.3823, 0.0365], ["Ge", 0.3747, 0.125, 0.0432], ["Ge", 0.1242, 0.8783, 0.0481], ["Ge", 0.3762, 0.6212, 0.0369], ["Ge", 0.6202, 0.3753, 0.0434], ["Ge", 0.8811, 0.1261, 0.0424], ["Ge", 0.6301, 0.8769, 0.0437], ["Ge", 0.8873, 0.6307, 0.0492], ["Ge", 0.0293, 0.2233, 0.9982], ["Ge", 0.2317, 0.0107, 0.0036], ["Ge", 0.9935, 0.7678, 0.0026], ["Ge", 0.2687, 0.4951, 0.9797], ["Ge", 0.4761, 0.2684, 0.9992], ["Ge", 0.7732, 0.9826, 0.0007], ["Ge", 0.5401, 0.7304, 0.9984], ["Ge", 0.75, 0.5186, 0.0099], ["O", 0.9117, 0.4546, 0.7945], ["O", 0.1386, 0.597, 0.4577], ["O", 0.0487, 0.6488, 0.5442], ["Mg", 0.5248, 0.8361, 0.6745], ["O", 0.5474, 0.2478, 0.5368], ["O", 0.0119, 0.0098, 0.7976], ["O", 0.1451, 0.4636, 0.7994], ["O", 0.0317, 0.3394, 0.7267], ["Mg", 0.2657, 0.5311, 0.8933], ["La", 0.5873, 0.7869, 0.7774], ["O", 0.9704, 0.1425, 0.4806], ["Mg", 0.4581, 0.8686, 0.5456], ["Mg", 0.3501, 0.7817, 0.937], ["O", 0.1966, 0.597, 0.7141], ["O", 0.9226, 0.6963, 0.81], ["O", 0.7467, 0.5149, 0.5393], ["O", 0.1308, 0.6257, 0.8716], ["Mg", 0.7499, 0.5874, 0.5971], ["O", 0.4767, 0.5192, 0.6025], ["Mg", 0.7836, 0.659, 0.6777], ["Mg", 0.6055, 0.0871, 0.837], ["Mg", 0.2108, 0.0796, 0.585], ["Mg", 0.2628, 0.9631, 0.4961], ["O", 0.9192, 0.5614, 0.6165], ["O", 0.557, 0.1785, 0.7227], ["Mg", 0.3825, 0.5788, 0.5536], ["O", 0.8411, 0.2218, 0.7857], ["Mg", 0.3731, 0.5648, 0.7158], ["O", 0.8748, 0.8642, 0.9883], ["O", 0.4801, 0.4325, 0.693], ["Mg", 0.9118, 0.1293, 0.897], ["O", 0.647, 0.7043, 0.6345], ["Mg", 0.4804, 0.7068, 0.6063], ["O", 0.5067, 0.7042, 0.5444], ["O", 0.4168, 0.678, 0.6688], ["Mg", 0.0716, 0.5038, 0.7447], ["O", 0.5163, 0.7954, 0.9498], ["O", 0.2857, 0.8528, 0.886], ["O", 0.4296, 0.9972, 0.4784], ["Mg", 0.0151, 0.5527, 0.8319], ["Mg", 0.0345, 0.5931, 0.9193], ["O", 0.214, 0.172, 0.8348], ["Mg", 0.553, 0.5565, 0.6559], ["Mg", 0.6481, 0.1225, 0.6698], ["O", 0.0349, 0.8304, 0.733], ["O", 0.3298, 0.1994, 0.5761], ["Mg", 0.6661, 0.2104, 0.588], ["Mg", 0.0463, 0.9089, 0.6471], ["Mg", 0.251, 0.7296, 0.8453], ["O", 0.9715, 0.2464, 0.9484], ["O", 0.669, 0.611, 0.8135], ["Mg", 0.5014, 0.041, 0.756], ["O", 0.2956, 0.9421, 0.5549], ["Mg", 0.7418, 0.6044, 0.9273], ["O", 0.8977, 0.8019, 0.6563], ["Mg", 0.0241, 0.8282, 0.7935], ["O", 0.3897, 0.3449, 0.457], ["O", 0.2581, 0.9131, 0.9632], ["O", 0.4607, 0.8894, 0.7292], ["Mg", 0.5325, 0.6385, 0.856], ["O", 0.615, 0.5381, 0.8947], ["O", 0.5342, 0.8081, 0.8502], ["Mg", 0.029, 0.7032, 0.6933], ["O", 0.1498, 0.1295, 0.9791], ["O", 0.7789, 0.2655, 0.6991], ["O", 0.0387, 0.3776, 0.5415], ["Mg", 0.881, 0.4431, 0.6618], ["O", 0.9879, 0.2766, 0.8685], ["O", 0.5507, 0.0199, 0.8899], ["Mg", 0.9232, 0.2031, 0.5962], ["O", 0.3265, 0.6073, 0.9449], ["O", 0.715, 0.4929, 0.6586], ["O", 0.7895, 0.1189, 0.6271], ["O", 0.154, 0.4581, 0.9397], ["Mg", 0.8571, 0.3595, 0.7455], ["O", 0.2693, 0.7801, 0.4913], ["Mg", 0.3107, 0.4707, 0.8129], ["La", 0.259, 0.818, 0.7309], ["O", 0.4736, 0.8847, 0.6137], ["Mg", 0.8027, 0.666, 0.8516], ["Mg", 0.8038, 0.8878, 0.706], ["O", 0.0018, 0.9845, 0.9071], ["O", 0.0366, 0.7443, 0.9502], ["O", 0.7641, 0.2915, 0.4802], ["Mg", 0.547, 0.0938, 0.5112], ["Mg", 0.126, 0.3426, 0.6753], ["Mg", 0.9655, 0.7217, 0.5953], ["Mg", 0.2805, 0.8594, 0.6161], ["O", 0.7521, 0.0085, 0.9474], ["O", 0.8602, 0.9018, 0.4619], ["O", 0.0693, 0.8674, 0.5875], ["Mg", 0.5541, 0.4939, 0.7765], ["O", 0.9323, 0.51, 0.4806], ["Mg", 0.2459, 0.629, 0.6452], ["O", 0.4228, 0.0551, 0.8113], ["Mg", 0.4277, 0.0618, 0.6113], ["Mg", 0.2167, 0.099, 0.6861], ["O", 0.6199, 0.1178, 0.4537], ["O", 0.891, 0.5344, 0.8866], ["Mg", 0.3622, 0.296, 0.5244], ["Mg", 0.0258, 0.0047, 0.7343], ["O", 0.9825, 0.3168, 0.638], ["La", 0.3744, 0.3477, 0.6231], ["Mg", 0.6618, 0.1309, 0.9169], ["La", 0.7661, 0.3433, 0.8378], ["O", 0.0578, 0.1285, 0.5674], ["Mg", 0.6273, 0.6271, 0.5139], ["O", 0.7763, 0.1002, 0.8608], ["O", 0.2019, 0.8334, 0.801], ["La", 0.7233, 0.9077, 0.6075], ["O", 0.2942, 0.7006, 0.5885], ["Mg", 0.8439, 0.0533, 0.8066], ["O", 0.2894, 0.4527, 0.533], ["O", 0.1659, 0.7832, 0.6601], ["O", 0.5518, 0.4954, 0.4861], ["Mg", 0.7579, 0.8752, 0.518], ["Mg", 0.1762, 0.7711, 0.5474], ["O", 0.4097, 0.3652, 0.78], ["La", 0.5215, 0.3701, 0.9052], ["Mg", 0.3908, 0.2315, 0.8241], ["Mg", 0.2045, 0.0168, 0.8024], ["O", 0.7005, 0.4411, 0.7532], ["O", 0.2764, 0.0208, 0.6375], ["O", 0.0877, 0.9475, 0.4936], ["O", 0.6077, 0.9574, 0.5401], ["O", 0.048, 0.0639, 0.6741], ["O", 0.6549, 0.6268, 0.9841], ["O", 0.7666, 0.7652, 0.9013], ["Mg", 0.1385, 0.8911, 0.9179], ["La", 0.1676, 0.2512, 0.9012], ["Mg", 0.0878, 0.2235, 0.5186], ["O", 0.5414, 0.1811, 0.6276], ["Mg", 0.8818, 0.6402, 0.5199], ["O", 0.8325, 0.4935, 0.965], ["O", 0.1925, 0.4621, 0.6338], ["Mg", 0.8274, 0.1499, 0.5142], ["O", 0.5605, 0.2617, 0.8448], ["Mg", 0.8791, 0.3776, 0.9238], ["Mg", 0.1311, 0.5128, 0.5181], ["O", 0.4543, 0.6293, 0.7626], ["O", 0.9229, 0.5656, 0.7099], ["Mg", 0.6454, 0.3748, 0.5171], ["O", 0.8123, 0.7495, 0.5633], ["O", 0.6614, 0.9463, 0.6743], ["O", 0.3756, 0.3718, 0.9722], ["O", 0.2378, 0.1977, 0.4878], ["Mg", 0.9005, 0.1562, 0.6779], ["Mg", 0.8756, 0.3949, 0.5224], ["O", 0.3186, 0.3667, 0.8728], ["O", 0.8035, 0.269, 0.5575], ["O", 0.3672, 0.597, 0.8491], ["O", 0.2795, 0.2613, 0.6858], ["O", 0.6663, 0.0186, 0.7841], ["La", 0.0586, 0.2682, 0.797], ["Mg", 0.0478, 0.4462, 0.599], ["Mg", 0.0046, 0.9766, 0.5472], ["Mg", 0.6492, 0.3771, 0.7004], ["Mg", 0.6175, 0.8635, 0.9029], ["Mg", 0.4215, 0.9412, 0.8598], ["O", 0.2092, 0.0275, 0.7409], ["O", 0.7395, 0.737, 0.7305], ["O", 0.5429, 0.2106, 0.9556], ["O", 0.8389, 0.0037, 0.5444], ["Mg", 0.7281, 0.1479, 0.7458], ["O", 0.855, 0.0415, 0.7244], ["Mg", 0.8759, 0.881, 0.9255], ["O", 0.7352, 0.2966, 0.908], ["Mg", 0.4168, 0.2922, 0.724], ["Mg", 0.8137, 0.5964, 0.7668], ["O", 0.7416, 0.7227, 0.4836]]}, "definitions": "The barrier for holes is the channel's valence edge less the insulator's, and that for electrons is the insulator's conduction edge less the channel's. By our own rule, the glass's valence edge passes over one filled level for every 20 anions, which in oxides usually puts it 0.2 to 0.7 eV under the highest, and with nitrogen can put it further. Its conduction edge passes over up to as many empty levels that are spread over fewer than ten atoms.", "run_times": ["r²SCAN and HSE06 on the channel's crystal in our DFT code (8 atoms): 44 s on 16 vCPUs (Intel Xeon).", "melt, quench and vibrations of the glass with PET-MAD, 6 runs (125 atoms): 1,093 to 1,283 s each on 4 vCPUs (Intel Xeon).", "r²SCAN relaxation of the glass in our DFT code, 6 runs (125 atoms): 181 to 916 s each on 16 vCPUs (AMD EPYC, Intel Xeon).", "levels of the glass in our DFT code, once with HSE06 and twice with dielectric-dependent PBE0, 6 runs (125 atoms): 374 to 967 s each on 16 vCPUs (AMD EPYC, Intel Xeon).", "melt and quench of the insulator on the channel with PET-MAD, 10 runs (258 atoms): 1,084 to 1,801 s each on 16 vCPUs (AMD EPYC).", "r²SCAN relaxation of the stack in our DFT code, 10 runs (258 atoms): 306 to 829 s each on 16 vCPUs (Intel Xeon)."]}